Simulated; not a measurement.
{"formula": "Ta3Nb2Pt", "space_group": "P4/mmm", "property": "electric field gradients and quadrupole couplings", "method": {"name": "r²SCAN", "program": "dft", "known_error": "These runs use's own PAW data, which differ from the ground state's."}, "notes": ["The gradients are for atoms at rest. Vzz is the tensor's principal value of largest size. A coupling is the size of eQVzz/h, for the isotope's tabulated quadrupole moment Q (Stone, IAEA, INDC(NDS)-0833, 2021). A site's number counts its element's sites in the structure's order.", "Spin–orbit coupling is left out, which can move the gradients at and beside Ta and Pt. In our tests it moved some heavy elements' by next to nothing, and Bi's in Bi₂Se₃ by over half.", "We haven't compared a gradient at Pt with measurement, so the known error doesn't cover it."], "caution": "Some of these results are doubtful; see the notes after them.", "values": {"sites": {"Ta1": {"Vzz_1e21_V_per_m2": -2.15, "asymmetry": 0.0, "isotope": "181Ta", "quadrupole_coupling_size_MHz": 165, "highest_NQR_line_MHz": 35.3}, "Ta2": {"Vzz_1e21_V_per_m2": 7.48, "asymmetry": 0.0, "isotope": "181Ta", "quadrupole_coupling_size_MHz": 573, "highest_NQR_line_MHz": 123}, "Nb": {"Vzz_1e21_V_per_m2": 4.26, "asymmetry": 0.0, "isotope": "93Nb", "quadrupole_coupling_size_MHz": 33.0, "highest_NQR_line_MHz": 5.49}, "Pt": {"Vzz_1e21_V_per_m2": -24.6, "asymmetry": 0.0, "Vzz_axis": "along c (towards a neighbouring Nb)"}}}, "structure": {"cell": {"a": 3.313, "c": 9.57}, "sites": [["Ta", "1a", 0, 0, 0], ["Ta", "2g", 0, 0, 0.3354], ["Nb", "2h", 0.5, 0.5, 0.1714], ["Pt", "1d", 0.5, 0.5, 0.5]], "relaxed_in": "r²SCAN", "starting_structure": "a calculated one from the Alexandria database"}, "ground_state": {"method": "r²SCAN", "program": "dft", "energy_above_hull_meV_per_atom": 95, "magnetic_order": "none"}, "notes_on_the_results": {"notes": ["By Löwdin's projections in the DFT code, Pt's d orbitals hold 8.82 electrons, and dxy + dx²−y² − (dxz + dyz)/2 − dz² is +0.06, with z along the axis of Vzz. These counts move charge from anions to cations, so they compare only between sites with like neighbours, and to about 0.03 electron. A positive imbalance makes Vzz more positive, but uneven p orbitals, which aren't counted, often outweigh it.", "The gradient at Pt is what is left of large parts that cancel.", "At Ta1, Ta2 and Nb, a coarser mesh of k-points may change the gradient by up to a quarter, or by 0.04 × 10²¹ V/m² where it is small."]}, "run_times": {"this_property": ["r²SCAN single point with electric field gradients (6 atoms, 3,888 k-points): 2.2 min on 4 vCPUs (Intel Xeon).", "r²SCAN single point with electric field gradients on a coarser k-mesh as a check (6 atoms, 1,800 k-points): 73 s on 4 vCPUs (Intel Xeon).", "r²SCAN single point (6 atoms, 864 k-points): 12 s on 4 vCPUs (AMD EPYC).", "Together these used 14 vCPU-minutes."]}}